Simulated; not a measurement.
{"formula": "Tl2MgRh3F12", "space_group": "R-3m", "property": "orbital make-up of the electronic states", "method": {"name": "r²SCAN, with Löwdin's projections of the states", "program": "our DFT code", "known_error": "In our tests on 61 crystals, our DFT code and VASP agreed within 0.05 eV on a centre and 1 point on a share nine times in ten, but another choice of orbitals often changes a share by 10 to 60% of itself, and typically moves a centre by 0.1 eV, or by 0.3 for an early metal's d and 0.7 for a metal's p."}, "notes": ["Our DFT code projects the states on free atoms' orbitals, made orthogonal by Löwdin's method, and our own script averages over energy, so counts and shares are approximate.", "A shell's centre is the mean energy of the middle 80% of its filled states, over all its element's atoms, and its marks are the means around their 10% and 90% points. Its count includes its share of the bonds, so a formally empty shell has one too.", "What a shell has below the lowest energy that is counted, as in the 2s bands of N, O and F, is left out, so its count can be short.", "Energies are from the Fermi level, and states are counted down to −12 eV, or −17 for Tl 6s. A shell may have gaps between its marks, so its centre is a mean and needn't be a level. Weight in a distant band can pull a mark far out, and the centre too.", "Densities of states are of both spins, and are converged to about 5%, except beside narrow peaks and in dips. Those at the Fermi level are averaged over about 0.1 eV, so beside a steep edge they take in its tail.", "The rest of the states lies in shells that aren't named, such as most elements' outer s, or in no orbital, as between the atoms. Most metals' empty p shells aren't projected on, so their neighbours' counts and shares take in part of that weight.", "These states are calculated without spin–orbit coupling, which would split Tl 6p.", "The remaining notes are on the crystal's structure and ground state.", "Without a U, r²SCAN can turn an insulating oxide or halide with moments into a metal.", "r²SCAN can give a metal moments that are too large, or that the real one lacks, and can choose the wrong order."], "caution": "The crystal's structure or ground state is in some doubt; see the notes after the results.", "structure": {"cell": {"a": 7.424, "c": 17.914}, "sites": [["Tl", "6c", 0, 0, 0.3391], ["Mg", "3a", 0, 0, 0], ["Rh", "9d", 0.5, 0, 0.5], ["F", "18h", 0.1286, 0.8714, 0.9406], ["F", "18h", 0.1296, 0.8704, 0.1991]], "relaxed_in": "r²SCAN", "starting_structure": "a calculated one from the Alexandria database"}, "values": {"filled_shells": {"Tl 6s": {"electrons_per_atom": 1.9, "centre_eV": -5.02, "lower_mark_eV": -7.4, "upper_mark_eV": -4.2}, "Tl 6p": {"electrons_per_atom": 0.3, "centre_eV": -5.69, "lower_mark_eV": -7.5, "upper_mark_eV": -2.0}, "Rh 4d": {"electrons_per_atom": 7.2, "centre_eV": -2.93, "lower_mark_eV": -7.7, "upper_mark_eV": -1.3}, "F 2p": {"electrons_per_atom": 5.6, "centre_eV": -6.12, "lower_mark_eV": -7.8, "upper_mark_eV": -4.3}}, "states_at_the_fermi_level_per_eV_per_atom": 0.25, "mean_states_per_eV_per_atom_in_ranges_from_the_fermi_level": {"−1.5 to 0 eV": 0.13, "−0.3 to 0 eV": 0.18, "0 to 0.3 eV": 0.1, "0 to 1.5 eV": 0.31}, "shares_at_the_fermi_level_percent": {"Rh 4d": 72, "F 2p": 21, "Tl 6p": 1, "the rest": 6}, "states_at_the_fermi_level_per_eV_per_atom_of_its_element": {"Tl 6s": 0.003, "Tl 6p": 0.016, "Rh 4d": 1.08, "F 2p": 0.078}}, "ground_state": {"method": "r²SCAN", "program": "our DFT code", "energy_above_hull_meV_per_atom": 51, "magnetic_order": "ferromagnetic", "kind_of_order_is_decided_in_this_method": false}, "notes_on_the_results": {"notes": ["Within 1.5 eV of the Fermi level the density of states, per eV and atom and averaged over about 0.1 eV, is highest (0.74) at the lower end of that range. Unaveraged, it is under 0.002, as in a gap or a very light band, from about −1.02 to −0.17 eV.", "The remaining notes are on the crystal's structure and ground state.", "The magnetic order is undecided, since the lowest states are too close to rank with confidence.", "The ground state's Fermi level lies about 0.1 eV above a gap of about 0.9 eV, with 1 electron between them for every 18 atoms."]}, "run_times": {"this_property": ["Our DFT code, r²SCAN single point with density of states (18 atoms, 6×6×6 k-mesh, 11×11×11 k-mesh for the density of states, spin-polarised): 3.8 min on 16 vCPUs (Intel Xeon)."]}}